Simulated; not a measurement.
{"formula": "FrK5Cl6", "space_group": "C2/m", "property": "relaxed structure and formation energy", "method": {"name": "r²SCAN+rVV10", "program": "dft", "known_error": "On compounds with a large volume per atom in our tests, it missed measured formation enthalpies by 0.06 eV per atom and volumes by 1.7% on average."}, "notes": ["A learned potential took the relaxation's first steps, and DFT finished it. No distortion of lower symmetry was looked for, except any that an order of spins or orbitals brings, so the crystal may be unstable against one.", "The values with spin–orbit coupling rest on a further run, with no atom moved. All the others leave it out.", "The hull is built from a list of measured and predicted phases of these elements, in the same method. Most of those were relaxed by a learned potential and then loosely by DFT, which in a few left the potential's cell as it was.", "A label such as K1 counts that element's sites, in the structure's order.", "The formation energy is relative to bcc Fr (a calculated form, as the solid has never been made), bcc K and Cl₂ molecules.", "Our list of phases has no other structure of this formula, so none was compared.", "Nearly all the compounds of Fr from which the hull is built are copies of like elements' compounds, so a missing competing phase is likelier than usual.", "Francium has no stable isotope, so this crystal is radioactive.", "The gap of a halide in r²SCAN+rVV10 is typically 25 to 35% too narrow, by our tests."], "values": {"formation_energy_eV_per_atom": -2.256, "energy_above_hull_meV_per_atom": 29, "band_gap_eV": 5.45, "gap_is_direct": true, "least_direct_gap_eV": 5.45, "density_g_per_cm3": 2.67, "volume_Å3_per_atom": 32.67, "magnetic_order": "none", "formation_energy_with_spin_orbit_eV_per_atom": -2.256, "band_gap_with_spin_orbit_eV": 5.36, "least_direct_gap_with_spin_orbit_eV": 5.36, "dimensions_of_bonding": 3, "is_polar": false, "nearest_neighbours_Å": {"K–Cl": 3.01, "Fr–Cl": 3.39}, "neighbours": {"Fr": "6 Cl at 3.39 Å [FrCl₆ octahedron]", "K1": "6 Cl (2 at 3.01 and 4 at 3.22 Å) [KCl₆ octahedron, angles 83 to 97°]", "K2": "6 Cl (2 at 3.17, 2 at 3.18 and 2 at 3.19 Å) [KCl₆ octahedron, angles 87 to 97°]", "K3": "6 Cl (2 at 3.04, 2 at 3.17 and 2 at 3.24 Å) [KCl₆ octahedron, angles 86 to 98°]", "Cl1": "5 K (1 at 3.01, 2 at 3.17 and 2 at 3.19 Å) and 1 Fr at 3.39 Å", "Cl2": "5 K at 3.04 to 3.24 Å and 1 Fr at 3.39 Å"}, "lowest_mixture_of_other_formulas": [{"formula": "KCl", "space_group": "Fm-3m", "share_of_atoms": 0.833, "formation_energy_eV_per_atom": -2.288, "structure_is_from": "the Materials Project"}, {"formula": "FrCl", "space_group": "Pm-3m", "share_of_atoms": 0.167, "formation_energy_eV_per_atom": -2.266, "structure_is_by_analogy": true}], "energy_above_that_mixture_meV_per_atom": 29}, "structure": {"cell": {"a": 7.847, "b": 13.566, "c": 7.822, "beta": 109.67}, "sites": [["Fr", "2a", 0, 0, 0], ["K", "2d", 0, 0.5, 0.5], ["K", "4g", 0, 0.3324, 0], ["K", "4h", 0, 0.1619, 0.5], ["Cl", "4i", 0.2678, 0, 0.7379], ["Cl", "8j", 0.234, 0.3218, 0.7386]], "relaxed_in": "r²SCAN+rVV10", "before_relaxation": {"source": "a guess, made by putting other elements into another crystal's structure, with its cell estimated from like compounds, by learned potentials and a fit to DFT's volumes", "space_group": "C2/m", "cell": {"a": 7.905, "b": 13.692, "c": 7.892, "beta": 109.6}, "sites": [["Fr", "2a", 0, 0, 0], ["K", "2d", 0, 0.5, 0.5], ["K", "4g", 0, 0.3327, 0], ["K", "4h", 0, 0.1632, 0.5], ["Cl", "4i", 0.2637, 0, 0.7397], ["Cl", "8j", 0.2372, 0.324, 0.7415]]}}, "notes_on_the_results": {"notes": ["The relaxed crystal is itself among the listed phases, one built by analogy with a form of CsK₅Cl₆.", "No moments survive from a start with parallel spins.", "The band gap is direct, at Γ. The valence bands are as high at the zone-boundary point k = (0, 1, 0.5), to within 0.01 eV. Here k is in the reciprocal axes of the conventional cell."]}, "run_times": {"relaxation_and_ground_state": ["The learned potential PET-MAD, first guess at the structure, which DFT may not use (12 atoms): 10 s on 4 vCPUs (Intel Xeon).", "r²SCAN+rVV10 single point, 2 runs (12 atoms, 3×3×3 k-mesh): 55 s and 1.8 min (spin-polarised) on 4 vCPUs (Intel Xeon).", "r²SCAN+rVV10 single point (12 atoms, 5×5×5 k-mesh): 14 s on 16 vCPUs (Intel Xeon).", "r²SCAN+rVV10 relaxation (12 atoms, 3×3×3 k-mesh, 5 steps): 37 s on 16 vCPUs (Intel Xeon).", "r²SCAN+rVV10 single point with band energies (12 atoms, 3×3×3 k-mesh, bands at 80 k-points): 20 s on 16 vCPUs (Intel Xeon).", "r²SCAN+rVV10 single point with band energies, 2 runs (12 atoms, 3×3×3 k-mesh): 39 s (bands at 15 k-points) and 40 s (bands at 21 k-points) on 4 vCPUs (Intel Xeon).", "r²SCAN+rVV10+SOC single point with band energies (12 atoms, 3×3×3 k-mesh, bands at 10 k-points): 58 s on 16 vCPUs (Intel Xeon).", "Together these used 51 vCPU-minutes."]}}